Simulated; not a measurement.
{"formula": "TaNbInC", "space_group": "P-6m2", "property": "relaxed structure and formation energy", "method": {"name": "r²SCAN", "program": "dft", "known_error": "On alloys and other crystals with few anions or none in our tests, it missed measured formation enthalpies by 0.05 eV per atom and volumes by 1.5% on average. Its competing phases and elements may have used any of our builds. Put on one zero, their energies agreed within 0.13 meV per atom in nine of ten, but about one magnetic run in fifty ended in another state."}, "notes": ["A learned potential took the relaxation's first steps, and DFT finished it. No distortion of lower symmetry was looked for, except any that an order of spins or orbitals brings, so the crystal may be unstable against one.", "The values with spin–orbit coupling rest on a further run, with no atom moved. All the others leave it out.", "The hull is built from a list of measured and predicted phases of these elements, in the same method. Most of those were relaxed by a learned potential and then loosely by DFT, which in a few left the potential's cell as it was.", "In our tests the cohesive energies of 22 transition metals missed by 0.4 eV per atom on average, and a compound carries its elements' errors in proportion.", "The states at the Fermi level are averaged over about 0.1 eV.", "A label such as In1 counts that element's sites, in the structure's order.", "Our list of phases has no other structure of this formula, so none was compared."], "structure": {"cell": {"a": 3.165, "c": 14.447}, "sites": [["Ta", "2g", 0, 0, 0.3336], ["Nb", "2h", "1/3", "2/3", 0.1677], ["In", "1a", 0, 0, 0], ["In", "1d", "1/3", "2/3", 0.5], ["C", "2i", "2/3", "1/3", 0.2519]], "relaxed_in": "r²SCAN", "before_relaxation": {"source": "a calculated one from the Open Quantum Materials Database", "space_group": "P-6m2", "cell": {"a": 3.187, "c": 14.483}, "sites": [["Ta", "2g", 0, 0, 0.3331], ["Nb", "2h", "1/3", "2/3", 0.1677], ["In", "1a", 0, 0, 0], ["In", "1d", "1/3", "2/3", 0.5], ["C", "2i", "2/3", "1/3", 0.2518]]}}, "values": {"formation_energy_eV_per_atom": -0.498, "energy_above_hull_meV_per_atom": 27, "cohesive_energy_eV_per_atom": 6.6, "band_gap_eV": 0.0, "states_at_fermi_level_per_eV_per_atom": 0.4, "unenhanced_sommerfeld_coefficient_mJ_per_K2_per_mol_of_atoms": 0.95, "density_g_per_cm3": 10.62, "volume_Å3_per_atom": 15.67, "magnetic_order": "none", "formation_energy_with_spin_orbit_eV_per_atom": -0.5, "band_gap_with_spin_orbit_eV": 0.0, "states_at_fermi_level_with_spin_orbit_per_eV_per_atom": 0.42, "dimensions_of_bonding": 3, "is_polar": false, "nearest_neighbours_Å": {"Ta–C": 2.18, "Nb–C": 2.2, "Ta–In": 3.02, "Nb–In": 3.04}, "neighbours": {"Ta": "3 C at 2.18 Å, 3 Nb at 3.01 Å, 3 In at 3.02 Å and 6 Ta at 3.17 Å", "Nb": "3 C at 2.20 Å, 3 Ta at 3.01 Å, 3 In at 3.04 Å and 6 Nb at 3.17 Å", "In1": "6 Nb at 3.04 Å and 6 In at 3.17 Å [anticuboctahedron]", "In2": "6 Ta at 3.02 Å and 6 In at 3.17 Å [anticuboctahedron]", "C": "3 Ta at 2.18 Å and 3 Nb at 2.20 Å [CTa₃Nb₃ octahedron, angles 87 to 93°]"}, "lowest_mixture_of_other_formulas": [{"formula": "Nb2InC", "space_group": "P6_3/mmc", "share_of_atoms": 0.5, "formation_energy_eV_per_atom": -0.525, "structure_is_from": "the Materials Project"}, {"formula": "Ta2C", "space_group": "P-3m1", "share_of_atoms": 0.375, "formation_energy_eV_per_atom": -0.698, "structure_is_from": "the Materials Project"}, {"formula": "In", "share_of_atoms": 0.125}], "energy_above_that_mixture_meV_per_atom": 27}, "notes_on_the_results": {"notes": ["Through its 3 C, Ta shares edges with 3 Nb, and corners with 6 Ta (Ta–C–Ta 93°) and 3 Nb. Through its 3 C, Nb shares edges with 3 Ta, and corners with 3 Ta and 6 Nb (Nb–C–Nb 92°). That count leaves out In.", "The formation energy is relative to bcc Ta, bcc Nb, tetragonal In and graphite.", "No lower state came from starting with parallel or opposed spins."]}, "run_times": {"relaxation_and_ground_state": ["The learned potential PET-MAD, first guess at the structure, which DFT may not use (8 atoms): 13 s on 4 vCPUs (AMD EPYC).", "r²SCAN single point, 11 runs: from 7 s (8 atoms, 363 k-points, light settings) to 39 s (16 atoms, 242 k-points, spin-polarised, light settings) on 4 vCPUs (AMD EPYC), summing to 2.5 min.", "r²SCAN single point, 2 runs (16 atoms, spin-polarised, light settings): 19 s (216 k-points) and 24 s (288 k-points) on 16 vCPUs (Intel Xeon).", "r²SCAN relaxation (8 atoms, 432 k-points, 5 steps): 16 s on 4 vCPUs (AMD EPYC).", "r²SCAN relaxation (8 atoms, 1,024 k-points, 4 steps): 14 s on 16 vCPUs (AMD EPYC).", "r²SCAN single point with band energies (8 atoms, 441 k-points, bands at 164 k-points): 27 s on 4 vCPUs (AMD EPYC).", "r²SCAN single point with density of states (8 atoms, 162 k-points, 1,296-point k-mesh for the density of states): 18 s on 4 vCPUs (AMD EPYC).", "r²SCAN+SOC single point with density of states (8 atoms, 162 k-points, 1,296-point k-mesh for the density of states): 17 s on 16 vCPUs (AMD EPYC).", "Together these used 35 vCPU-minutes."]}}